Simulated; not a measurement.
{"formula": "ZrFe4Al8", "space_group": "I4/mmm", "property": "surface energy and work function", "of": {"face": "(1 0 1)", "terminations": ["Al, with Fe2Al2 at 0.70 Å beneath it as cut", "Al, with ZrFe2Al2 at 1.22 Å beneath it as cut"]}, "method": {"name": "r²SCAN on a slab", "program": "dft", "known_error": "In our r²SCAN tests on four faces of Fe and Ni, work functions were 0.25 to 1.0 eV too low, and Fe's mean surface energy matched measurement; other magnets' are untested."}, "notes": ["The slab was started in the crystal's magnetic order, and no other was tried at the face.", "The surface stress is rough: in our test on one face of a metal, it went from 0.8 to 1.9 N/m with the mesh and the thickness.", "The moments are sizes, for each element's outermost atoms, however deep those lie. Each is within a sphere whose radius is about 0.4 of its atom's shortest bond, so a change in that bond at the face changes the value by that alone.", "The cut breaks 23.4 Al–Al (2.63 to 3.16 Å), 18.7 Fe–Al (2.50 to 2.60 Å), 11.7 Zr–Al (2.91 to 3.10 Å), 4.7 Fe–Fe (2.48 Å) and 4.7 Zr–Fe (3.28 Å) bonds per nm², for the two new faces together.", "The slab's two sides differ, so its energy and stress are their means, and any pair of numbers is in the order of the terminations.", "The slab is bare and stoichiometric. A learned potential (PET-OMat) chose its cut and starting positions, from which r²SCAN relaxed it, with its middle held. A reconstruction may have been missed, and no other thickness was tried.", "The remaining notes are on the crystal's structure and ground state.", "r²SCAN can give a metal moments that are too large, or that the real one lacks, and can choose the wrong order."], "structure": {"cell": {"a": 8.604, "c": 4.952}, "sites": [["Zr", "2a", 0, 0, 0], ["Fe", "8f", 0.25, 0.25, 0.25], ["Al", "8i", 0.3381, 0, 0], ["Al", "8j", 0.2838, 0.5, 0]], "relaxed_in": "r²SCAN", "starting_structure": "a calculated one from the Materials Project", "slab": {"atoms": 39, "thickness_A": 12.9, "surface_cell": {"a": 6.57, "b": 6.57, "gamma": 81.8}}}, "values": {"mean_surface_energy_J_per_m2": 1.94, "work_function_eV": [4.25, 4.23], "mean_tensile_surface_stress_averaged_over_directions_N_per_m": 0.9, "outer_atoms_move_out_from_slab_middle_A": [{"Al": -0.2}, {"Al": -0.09}], "moment_within_spheres_of_topmost_atoms_μB": [{"Fe": 2.41}, {"Fe": 2.44}], "their_moment_within_spheres_in_the_crystal_μB": [{"Fe": 1.89}, {"Fe": 1.89}]}, "ground_state": {"method": "r²SCAN", "program": "dft", "energy_above_hull_meV_per_atom": 0, "magnetic_order": "ferromagnetic"}, "notes_on_the_results": {"notes": ["Another cut of this face gives 1.98 J/m², as the mean of its two sides."]}, "run_times": {"this_property": ["The learned potential PET-OMat, first guess at the structure, which DFT may not use (13 atoms): 10 s on 4 vCPUs (AMD EPYC).", "The learned potential PET-OMat, screening and relaxations of candidate slabs, 3 runs (at most 96 atoms): from 83 s (1 face) to 3.8 min (12 faces) on 16 vCPUs (AMD EPYC), summing to 6.6 min.", "r²SCAN relaxation in a fixed cell, 5 runs (spin-polarised, cell with vacuum): from 82 s (52 atoms, 24 k-points, 5 steps) to 3.4 min (39 atoms, 36 k-points, 6 steps) on 16 vCPUs, summing to 11 min.", "r²SCAN single point, 9 runs (spin-polarised): from 22 s (13 atoms, 11×11×11 k-mesh) to 5.8 min (39 atoms, 81 k-points, cell with vacuum) on 16 vCPUs, summing to 17 min.", "Together these used 9.2 vCPU-hours.", "These runs were for 5 cuts of its faces together."]}}